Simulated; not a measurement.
{"formula": "Cs2SrMgI6", "space_group": "Fm-3m", "property": "relaxed structure and formation energy", "method": {"name": "r²SCAN+rVV10", "program": "our DFT code"}, "notes": ["A learned potential took the relaxation's first steps, and DFT finished it. No distortion of lower symmetry was looked for, except any that an order of spins or orbitals brings, so the crystal may be unstable against one.", "The values with spin–orbit coupling rest on a further run, with no atom moved. All the others leave it out. In our tests on six compounds, our DFT code and VASP differed by 0.01 eV per atom on average in the coupling's effect on the formation energy.", "The hull is built from a list of measured and predicted phases of these elements, in the same method. Most of those were relaxed by a learned potential and then loosely by DFT, which in a few left the potential's cell as it was.", "The formation energy is relative to bcc Cs, fcc Sr (ferromagnetic in r²SCAN+rVV10, unlike the real metal; the moments lower that metal by about 8 meV per Sr atom), hcp Mg and solid I₂.", "Our list of phases has no other structure of this formula, so none was compared.", "The gap of a halide in r²SCAN+rVV10 is typically 25 to 35% too narrow, by our tests.", "With spin–orbit coupling a gap in r²SCAN+rVV10 is usually too narrow, so it needn't be nearer the real one than the gap without."], "structure": {"cell": {"a": 12.134}, "sites": [["Cs", "8c", 0.25, 0.25, 0.25], ["Sr", "4a", 0, 0, 0], ["Mg", "4b", 0.5, 0.5, 0.5], ["I", "24e", 0.2619, 0, 0]], "relaxed_in": "r²SCAN+rVV10", "before_relaxation": {"source": "a calculated one from the Alexandria database", "space_group": "Fm-3m", "cell": {"a": 12.356}, "sites": [["Cs", "8c", 0.25, 0.25, 0.25], ["Sr", "4a", 0, 0, 0], ["Mg", "4b", 0.5, 0.5, 0.5], ["I", "24e", 0.2622, 0, 0]]}}, "values": {"formation_energy_eV_per_atom": -1.654, "energy_above_hull_meV_per_atom": 40, "cohesive_energy_eV_per_atom": 3.06, "band_gap_eV": 3.7, "gap_is_direct": true, "least_direct_gap_eV": 3.7, "density_g_per_cm3": 4.24, "volume_Å3_per_atom": 44.66, "magnetic_order": "none", "formation_energy_with_spin_orbit_eV_per_atom": -1.638, "band_gap_with_spin_orbit_eV": 3.49, "least_direct_gap_with_spin_orbit_eV": 3.49, "dimensions_of_bonding": 3, "is_polar": false, "nearest_neighbours_Å": {"Mg–I": 2.89, "Sr–I": 3.18, "Cs–I": 4.29}, "neighbours": {"Cs": "12 I at 4.29 Å [CsI₁₂ cuboctahedron]", "Sr": "6 I at 3.18 Å [SrI₆ octahedron]", "Mg": "6 I at 2.89 Å [MgI₆ octahedron]", "I": "1 Mg at 2.89 Å, 1 Sr at 3.18 Å and 4 Cs at 4.29 Å"}, "lowest_mixture_of_other_formulas": [{"formula": "CsMgI3", "space_group": "P6_3/mmc", "share_of_atoms": 0.5, "formation_energy_eV_per_atom": -1.478, "structure_is_from": "the Materials Project"}, {"formula": "CsSr2I5", "space_group": "P2_1/c", "share_of_atoms": 0.4, "formation_energy_eV_per_atom": -1.937, "structure_is_from": "the Materials Project"}, {"formula": "CsI", "space_group": "Pm-3m", "share_of_atoms": 0.1, "formation_energy_eV_per_atom": -1.802, "structure_is_from": "the Materials Project"}], "energy_above_that_mixture_meV_per_atom": 40}, "notes_on_the_results": {"notes": ["Through its 6 I, Sr shares corners with 6 Mg. Through its 6 I, Mg shares corners with 6 Sr. That count leaves out Cs.", "No moments survive from a start with parallel spins.", "The band gap is direct, at Γ."], "on_the_method": {"known_error": "On compounds with a large volume per atom in our tests, it missed measured formation enthalpies by 0.06 eV per atom and volumes by 1.7% on average. Its competing phases and elements may have used any of our builds. Put on one zero, their energies agreed within 0.13 meV per atom in nine of ten, but about one magnetic run in fifty ended in another state."}}, "run_times": {"relaxation_and_ground_state": ["The learned potential PET-MAD, first guess at the structure, which DFT may not use (10 atoms): 15 s on 4 vCPUs (Intel Xeon).", "Our DFT code, r²SCAN+rVV10 single point, 2 runs (10 atoms): 5 s (16 k-points) and 10 s (3×3×3 k-mesh, spin-polarised) on 4 vCPUs.", "Our DFT code, r²SCAN+rVV10 relaxation (10 atoms, 3×3×3 k-mesh, 5 steps): 10 s on 4 vCPUs (AMD EPYC).", "Our DFT code, r²SCAN+rVV10 relaxation (10 atoms, 5×5×5 k-mesh, 2 steps): 7 s on 16 vCPUs (Intel Xeon).", "Our DFT code, r²SCAN+rVV10 single point with band energies, 2 runs (10 atoms, 3×3×3 k-mesh): 5 s (bands at 2 k-points) and 13 s (bands at 22 k-points) on 4 vCPUs.", "Our DFT code, r²SCAN+rVV10+SOC single point with band energies, 2 runs (10 atoms, 16 k-points): 5 s (bands at 6 k-points) and 8 s (with a search for the band edges over many further k-points) on 16 vCPUs.", "Together these used 9.2 vCPU-minutes."]}}